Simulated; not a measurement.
{"film": "amorphous In–Ga oxide (In:Ga = 1:5)", "defect": "an oxygen vacancy", "method": "Plane-wave PAW DFT in VASP 6.6.1, with the potentials In_d, Ga_d_GW, Zn, O and H, at 450 eV, in a periodic amorphous cell of about 72 metal atoms, made self-consistent at the one k-point (¼, ¼, ¼). Each run begins with a rough one in PBEsol, which in a charged cell gives a BRMIX warning, as it starts from neutral atoms. Every run is a single point at a structure that r²SCAN relaxed in our DFT code, in a cell that a learned potential had quenched. A defect's structure is a minimum from a search about one site. It needn't be the lowest there, nor its charge the stable one. The cell has one defect for about 100 O, and a uniform background cancels any charge. Its O are matched to the perfect film's by the least movement, which also names any vacant site, and a distance from the defect is from the nearest of that site and its H. r²SCAN and LAK are meta-GGAs, and HSE06 is a screened hybrid. A hyperfine coupling, as ESR or ENDOR sees it, is between the cell's one unpaired electron and a nucleus, with the atoms at rest, scalar relativity and no spin–orbit coupling. It has an isotropic (Fermi contact) part and a dipolar one, and its principal values include both. The core's polarisation is included for O, and left out for the metals. The nuclear g-factors are 5.586 for ¹H, −0.758 for ¹⁷O, 1.231 for ¹¹⁵In, 1.344 for ⁶⁹Ga and 0.350 for ⁶⁷Zn, from PySCF's table. An atom's spin is that within its own sphere, so the atoms' spins add up to less than one, and H's small sphere holds only about 37% of a neutral H atom's. The spread is the share of the atoms over which the spin lies, by the participation ratio of their spins' sizes. The pattern's standard deviation is that in field of all the ESR lines together, resolved splittings included, from the couplings of all the cell's In, Ga and H, taken as those isotopes, over all directions, at a g of 2 and in a much greater field. It isn't one line's width, and where one nucleus gives most of it, ESR may see separate lines. In, Ga and Zn count as bonded to O within 2.65, 2.35 and 2.5 Å, and to H within 2.45, 2.2 and 2.25, and H to O within 1.3.", "film's_making": "The film is modelled by 8 cubic, periodic and stoichiometric cells of 180 atoms, with no surface and no hydrogen of their own. A learned potential cooled each from a melt, at 10 K/ps from 1,900 to 700 K, at no pressure. r²SCAN relaxed the cells to zero pressure, though a cube keeps a shear stress of about 1 GPa, and aged them: it put a vacancy (neutral, and +2) or a proton at each O, or a hydride beside each metal atom, relaxed, undid that and relaxed again, and kept any form that was over 0.04 eV lower with no O–O or metal–metal bond. A wider search can still find lower ones. A sputtered or ALD film isn't made so, and its structure may differ.", "known_errors": "Such a form is almost never the stable one, and many sites have none. Of about 2,100, 99% lay over the mean of the two neighbouring charges in HSE06, and a neutral H atom by 1.7 to 3.2 eV. In eight small radicals in r²SCAN, each element's largest principal values were on average within 3% of those of PySCF with all electrons. In another, whose spin lies in a p orbital of O, r²SCAN's isotropic part there was 50% too large, and HSE06's 4%. At a Zn with spin in its d shell, the core's term that is left out can exceed the isotropic coupling. In six defects' cells in r²SCAN, four k-points moved the largest isotropic coupling by at most 3%, though in three the gap closed, so a larger cell, which wasn't tried, might not hold the electron so. LAK's and HSE06's values are at r²SCAN's structure, and would differ at their own. No second code has repeated a film.", "lab_check": "Against the largest principal values at ten nuclei, of interstitial Zn in ZnSe, H in CaF₂, muonium in MgO and the radicals ZnH, GaO and InO, HSE06's median miss was 5%, with eight within 30%, which passes our bars of 15% and three quarters. r²SCAN's was 5%, and LAK's 6%. But the only Ga and In among them, in GaO and InO, were 46 and 68% too small in HSE06, 30 and 44% in r²SCAN, and 10 and 12% in LAK. We found no measured coupling of a vacancy, or in a film.", "series": "Hyperfine couplings: oxygen vacancies in amorphous In–Ga oxide (In:Ga = 1:5)", "cell": {"name": "cell 5, site 119", "atoms_with_no_defect": "In12 Ga60 O108", "side_Å": 12.96, "film's_density_g/cm³": 5.5}, "charge": "+1", "metals_about_the_vacant_site_in_the_perfect_film": "InGa2", "atoms_within_4_Å_of_the_defect_or_described_below,_by_their_numbers_in_this_cell,_xyz_in_Å": "the vacant site: 0.00 0.00 0.00; Ga 69: 1.63 -0.40 0.72; Ga 51: -0.86 1.65 -0.81; In 6: -1.54 -0.85 1.23; O 137: -2.24 0.24 -0.53; O 130: 0.74 2.43 -1.15; O 94: 2.84 0.52 -0.39; O 113: 1.70 0.58 2.33; O 158: 0.00 -1.67 2.42; O 107: -1.04 0.81 2.65; O 117: 0.96 0.13 -2.98; O 122: -1.74 2.65 0.54; O 161: 2.71 -1.87 0.53; O 109: -2.21 -2.60 0.13; Ga 28: 0.36 -0.15 3.58; Ga 65: -0.40 -0.96 -3.48; O 128: -1.11 -2.38 -2.51; In 8: 2.52 1.72 -2.06; Ga 61: -1.09 2.64 2.32; O 172: -1.64 2.44 -2.29; In 11: -2.95 -1.73 -1.63; Ga 63: -0.21 -3.35 3.16", "electrons": "one more than O²⁻, OH⁻, H⁻ and H₂ need", "spin's_spread": {"r²SCAN": 0.039, "LAK": 0.041, "HSE06": 0.037}, "atom_with_the_most_spin_in_its_sphere": {"r²SCAN": "Ga 69", "LAK": "Ga 69", "HSE06": "Ga 69"}, "nuclei,_which_are_any_H_and_the_atoms_with_the_most_spin_or_contact_density": [{"nucleus": "⁶⁹Ga of atom 69", "neighbours": "O at 1.84, 1.88 and 1.88 Å; nearest metal Ga at 2.80 Å", "from_the_defect_Å": 1.82, "in_the_perfect_film": "O at 1.83, 1.85, 1.87 and 1.88 Å; nearest metal Ga at 2.76 Å", "moved_from_there_Å": 0.1, "spin_in_s,_p_and_d": {"r²SCAN": "0.096 0.099 0.006", "LAK": "0.095 0.096 0.005", "HSE06": "0.096 0.100 0.008"}, "isotropic_coupling_MHz": {"r²SCAN": 1838, "LAK": 1856, "HSE06": 1821}, "principal_values_MHz": {"r²SCAN": [1774, 1776, 1965], "LAK": [1789, 1790, 1990], "HSE06": [1756, 1758, 1950]}}, {"nucleus": "¹⁷O of atom 113", "neighbours_(and_how_many_O_each_metal_has)": "Ga at 1.88 Å (4 O), Ga at 1.88 Å (3 O), Ga at 1.97 Å (5 O)", "from_the_defect_Å": 2.94, "in_the_perfect_film": "Ga at 1.87 Å (4 O), Ga at 1.88 Å (4 O), Ga at 1.98 Å (5 O)", "moved_from_there_Å": 0.01, "spin_in_s,_p_and_d": {"r²SCAN": "0.005 0.047 0.000", "LAK": "0.005 0.050 0.000", "HSE06": "0.005 0.046 0.000"}, "isotropic_coupling_MHz": {"r²SCAN": -40.6, "LAK": -42.1, "HSE06": -40.2}, "principal_values_MHz": {"r²SCAN": [-30.6, -30.9, -60.2], "LAK": [-32.2, -32.6, -61.5], "HSE06": [-30.5, -30.8, -59.4]}}, {"nucleus": "¹⁷O of atom 158", "neighbours_(and_how_many_O_each_metal_has)": "Ga at 1.85 Å (4 O), Ga at 1.95 Å (5 O), In at 2.11 Å (5 O)", "from_the_defect_Å": 2.94, "in_the_perfect_film": "Ga at 1.83 Å (4 O), Ga at 1.92 Å (5 O), In at 2.14 Å (6 O)", "moved_from_there_Å": 0.07, "spin_in_s,_p_and_d": {"r²SCAN": "0.007 0.042 0.000", "LAK": "0.007 0.044 0.000", "HSE06": "0.007 0.040 0.000"}, "isotropic_coupling_MHz": {"r²SCAN": -63.2, "LAK": -64.0, "HSE06": -64.1}, "principal_values_MHz": {"r²SCAN": [-54.0, -55.0, -80.6], "LAK": [-55.3, -55.7, -81.0], "HSE06": [-55.0, -56.1, -81.3]}}, {"nucleus": "¹¹⁵In of atom 6", "neighbours": "O at 2.09, 2.11, 2.17, 2.18 and 2.24 Å; nearest metal Ga at 3.10 Å", "from_the_defect_Å": 2.15, "in_the_perfect_film": "O at 2.10, 2.13, 2.14, 2.15, 2.21 and 2.36 Å; nearest metal Ga at 3.14 Å", "moved_from_there_Å": 0.09, "spin_in_s,_p_and_d": {"r²SCAN": "0.017 0.015 0.008", "LAK": "0.015 0.014 0.008", "HSE06": "0.020 0.016 0.008"}, "isotropic_coupling_MHz": {"r²SCAN": 523, "LAK": 425, "HSE06": 558}, "principal_values_MHz": {"r²SCAN": [499, 502, 569], "LAK": [400, 403, 473], "HSE06": [531, 534, 608]}}, {"nucleus": "⁶⁹Ga of atom 51", "neighbours": "O at 1.81, 1.85, 1.90 and 2.00 Å; nearest metal Ga at 2.98 Å", "from_the_defect_Å": 2.03, "in_the_perfect_film": "O at 1.84, 1.85, 1.87 and 1.92 Å; nearest metal In at 3.00 Å", "moved_from_there_Å": 0.32, "spin_in_s,_p_and_d": {"r²SCAN": "0.004 0.007 0.005", "LAK": "0.002 0.005 0.005", "HSE06": "0.003 0.007 0.005"}, "isotropic_coupling_MHz": {"r²SCAN": 66.7, "LAK": 36.7, "HSE06": 52.6}, "principal_values_MHz": {"r²SCAN": [59.0, 60.6, 80.7], "LAK": [29.2, 30.0, 50.8], "HSE06": [44.9, 46.2, 66.9]}}, {"nucleus": "⁶⁹Ga of atom 63", "neighbours": "O at 1.85, 1.85, 1.86 and 1.93 Å; nearest metal Ga at 3.05 Å", "from_the_defect_Å": 4.61, "in_the_perfect_film": "O at 1.83, 1.85, 1.86 and 1.94 Å; nearest metal Ga at 3.06 Å", "moved_from_there_Å": 0.04, "spin_in_s,_p_and_d": {"r²SCAN": "0.003 0.003 0.001", "LAK": "0.003 0.003 0.001", "HSE06": "0.003 0.003 0.001"}, "isotropic_coupling_MHz": {"r²SCAN": 58.4, "LAK": 53.6, "HSE06": 53.6}, "principal_values_MHz": {"r²SCAN": [55.5, 56.0, 63.7], "LAK": [50.7, 51.1, 59.1], "HSE06": [50.7, 51.2, 58.7]}}], "ESR_pattern's_standard_deviation_mT": {"whole": {"r²SCAN": 91.3, "LAK": 86.3, "HSE06": 92.8}, "without_the_nucleus_that_adds_most": {"r²SCAN": 54.1, "LAK": 44.0, "HSE06": 57.5}}, "run_times": ["r²SCAN single point with spin, and hyperfine couplings, in VASP (179 atoms): 2,321 s on 16 vCPUs (AMD EPYC).", "LAK single point with spin, and hyperfine couplings, in VASP (179 atoms): 2,769 s on 16 vCPUs (AMD EPYC).", "HSE06 single point with spin, and hyperfine couplings, in VASP (179 atoms): 2,816 s on 32 vCPUs (Intel Xeon)."]}